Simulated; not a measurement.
{"subject": "Diffusion of one Cu adatom on two layers of pseudomorphic Nb on W(110)", "series": ["Adatoms on two layers of pseudomorphic Nb on W(110), in which the adatom changes", "Cu adatoms on W(110), with a pseudomorphic cap beneath them, in which the cap changes"], "substrate": "The cell has Nb₃₂W₄₈ and one adatom, in 10.95 × 10.95 Å at 109°, and is 24.4 Å high. It was cut from the bcc crystal (a = 3.162 Å in r²SCAN+rVV10), with close-packed rows along x, and its lowest 32 atoms are held. The added element's arrangement is a chosen model, begun on the sites that continue the metal's own stacking, and wasn't compared with others, such as mixed, clustered or misfitted ones. The clean slab was relaxed in each semilocal method, also from one random shake, which found nothing lower by over 0.02 eV. No other reconstruction was tried, whatever the real face does.", "method": {"r²SCAN+rVV10": "Plane-wave PAW in the DFT code, with a cutoff of 450 eV (the middle of a smooth one), 3 × 3 k-points centred on Γ, Gaussian smearing of 0.15 eV extrapolated to zero, and a dipole correction. Sites and saddles were run without spin, unless a test of each found a lower magnetic state. Each site and saddle is converged to 0.03 eV/Å on DFT's own forces, and each saddle's DFT curvature along its path is negative or nearly zero, unless a doubt says otherwise. Forces had an SCF tolerance of 1e-6 eV an atom, which is looser than the default. Each energy had the default, and the program's search for lower electronic states.", "PBEsol": "Converged in the same way at its own lattice constant (-0.2%), with a cutoff of 420 eV. Its points began at r²SCAN+rVV10's, and it had no search of its own for other sites or paths.", "RPBE": "Converged in the same way at its own lattice constant (+1.1%), with a cutoff of 420 eV. Its points began at r²SCAN+rVV10's, and it had no search of its own for other sites or paths.", "search": "The learned potential PET-MAD-S v1.6.0 and then PET-OMat-S v1.0.0, corrected to this case's 11 r²SCAN+rVV10 points, proposed the structures. From 6 unlike places it found 1 site and traced 2 paths between sites, and 2 exchanges with one surface atom, of which DFT followed the lowest if it came within about 0.6 eV of the hops. Every energy here is DFT's, but which sites a saddle joins, and the stability of each point in other directions, rest on that corrected potential. An exchange that DFT didn't follow can still end far below the adatom's lowest site.", "left_out": "The energies have no zero-point or thermal part, and no spin–orbit coupling. The cell is neutral, and the surface has no defects but those named."}, "known_errors": ["No measurement on a strained, capped, alloyed or partly covered metal was compared. Against 87 measured barriers on flat faces, mostly of metals, r²SCAN+rVV10's median error is 26% (0.08 eV), more often too high than too low, which misses our mark of 20%. Between cases that share an adatom or a substrate and differ by over 0.1 eV, it has the right order in 169 of 186 pairs, with a mean error of 47% of the mean difference. The measurements have errors too, and those of different laboratories sometimes differ severalfold. On the 67 that all three have, the median errors are 25% in r²SCAN+rVV10, 26% in PBEsol and 19% in RPBE.", "Against 26 measured adsorption energies of metal atoms, nearly all on metals, r²SCAN+rVV10's median error is 26% (0.53 eV; always guessing the measured median gives 15%), and it binds too strongly in 21. That misses our mark of 10%.", "A harder search from other starts, begun on another potential, was made for 24 random cases of this sort. It changed none of 31 barriers by over 0.03 eV, and 2 more had a value in only one of the searches. Rearranged structures are only met by chance, and it met one over 0.1 eV below the usual search's lowest in 1 of those cases. In one its lowest site was 1.6 eV (20%) higher.", "In 15 random cases on flat metals, two more layers with a finer k-mesh and more vacuum changed barriers by a mean of 0.01 eV (2% of their mean size) and at most 0.03 eV, and adsorption energies by a mean of 0.04 eV (1% or less of their mean size) and at most 0.14 eV. In 1 case the larger cell gave no barrier. In one more the two cells' lowest sites were unlike structures, 2.8 eV apart.", "In 11 random cases on flat metals, a wider cell changed barriers by a mean of 0.01 eV (3% of their mean size) and at most 0.07 eV, and adsorption energies by a mean of 0.04 eV (1% of their mean size) and at most 0.11 eV. In one more the two cells' lowest sites were unlike structures, 1.1 eV apart."], "meanings": "An adsorption energy is from the clean slab and the free atom, and is negative where the atom binds. A barrier for hopping is the highest saddle on the lowest route that was found from the adatom's lowest site to a copy of it, less that site's energy. A structure counts as rearranged, and not as a site, if an atom of the slab has left its place, or if the adatom lies over 2 Å below where it would touch the slab from above (by covalent radii).", "energies_eV": {"barrier for hopping, in the easiest direction": {"r²SCAN+rVV10": 0.258, "PBEsol": 0.274, "RPBE": 0.229}, "adsorption energy": {"r²SCAN+rVV10": -3.762, "PBEsol": -3.727, "RPBE": -2.998}}, "agreement_between_methods": ["The barrier for hopping spans 0.045 eV among these 3 methods, or 18% of their mean size.", "The adsorption energy spans 0.764 eV among these 3 methods, or 22% of their mean size.", "They agree on the sign of each energy that more than one of them gives."], "rates_per_second": {"about": "At 25, 100, 250 and 400 °C, for crossing one copy of that saddle from the site that its barrier counts from, by transition-state theory with no tunnelling or recrossing. Every method takes r²SCAN+rVV10's prefactors, which treat the adatom alone, on a held slab, as a quantum harmonic oscillator. The prefactors haven't been checked against measurements, and an error of 0.1 eV in a barrier changes a rate 49-fold at 25 °C and 5.6-fold at 400 °C.", "hopping, in the easiest direction": {"prefactor": "1.2e12, 1.2e12, 1.2e12, 1.2e12 (from vibrations of 1.1, 3.1 and 5.2 THz at the site, and 2.9 and 5.4 THz across the saddle)", "r²SCAN+rVV10": "5.2e7, 3.9e8, 3.9e9, 1.4e10", "PBEsol": "2.8e7, 2.4e8, 2.7e9, 1.1e10", "RPBE": "1.6e8, 9.6e8, 7.4e9, 2.3e10", "fastest_over_slowest": "5.8, 4.1, 2.7, 2.2"}}, "routes_in_r²SCAN+rVV10": {"barrier for hopping, in the easiest direction": "Routes of this height span the whole plane. On the corrected potential one of them has 1 move, of 2.7 Å, and advances by (2.7, 0.0) Å."}, "sites_and_saddles_in_r²SCAN+rVV10": {"lowest site": {"place": "a long bridge (the lattice's own site)", "nearest_neighbours_A": "2 Nb at 2.57, 1 Nb at 2.95, 1 Nb at 2.96", "height_over_the_clean_slab's_outermost_atom_A": 1.98, "most_displaced_atom_of_the_slab": "Nb, by 0.05 Å", "adatom's_Bader_charge_e": -0.42, "adatom's_Hirshfeld_moment_muB": 0.0, "change_in_the_work_function_eV": -0.21, "atoms_around_the_adatom_A": "Cu 0.00 0.00 0.00; Nb 0.94 1.32 -1.99; Nb -0.93 -1.33 -1.99; Nb -1.81 1.28 -1.95; Nb 1.82 -1.29 -1.95; Nb 0.01 3.87 -1.97; Nb -3.65 -1.30 -1.97; Nb 3.66 1.29 -1.97; Nb 0.01 -3.88 -1.97; Nb 0.01 0.00 -4.38"}, "saddle of the hop": {"energy_over_the_lowest_site_eV": 0.258, "place": "a short bridge", "nearest_neighbours_A": "2 Nb at 2.53", "height_over_the_clean_slab's_outermost_atom_A": 2.06, "most_displaced_atom_of_the_slab": "Nb, by 0.07 Å", "adatom's_Bader_charge_e": -0.4, "adatom's_Hirshfeld_moment_muB": 0.0, "change_in_the_work_function_eV": -0.22, "adatom's_rough_share_of_the_motion_along_the_path": 0.98, "atoms_around_the_adatom_A": "Cu 0.00 0.00 0.00; Nb -0.48 1.34 -2.10; Nb 0.48 -1.34 -2.10; Nb -2.25 -1.28 -2.00; Nb 2.25 1.28 -2.00; Nb -3.21 1.31 -2.04; Nb 3.21 -1.31 -2.04"}}, "clean_surface": {"work_function_eV": {"r²SCAN+rVV10": 4.84, "PBEsol": 4.75, "RPBE": 4.5}, "top_layer's_d_band_centre_from_the_Fermi_level_eV": {"r²SCAN+rVV10": {"Nb": 0.98}}}, "free_atom": {"moment_muB": {"r²SCAN+rVV10": 1.0, "PBEsol": 1.0, "RPBE": 1.0}}, "run_times": ["r²SCAN+rVV10 relaxation of a bulk metal in the DFT code (1 atoms): 9 s on 8 vCPUs (AMD EPYC).", "r²SCAN+rVV10 relaxation of a clean slab (80 atoms): 554 s on 16 vCPUs (AMD EPYC).", "search for sites and paths on the learned potential PET-MAD-S v1.6.0 (81 atoms): 262 s on 8 vCPUs (AMD EPYC).", "r²SCAN+rVV10 single points that steer the search in the DFT code, 3 runs (81 atoms): 58 to 1,173 s each on 16 vCPUs (AMD EPYC, Intel Xeon).", "search for sites and paths on the learned potential PET-OMat-S v1.0.0, corrected to the DFT points so far, 3 runs (81 atoms): 112 to 368 s each on 8 vCPUs (AMD EPYC, Intel Xeon).", "r²SCAN+rVV10 points that settle a minimum, and its search for lower states, in the DFT code (81 atoms): 1,310 s on 16 vCPUs (AMD EPYC 9755).", "r²SCAN+rVV10 points that settle a saddle, and its search for lower states, in the DFT code (81 atoms): 961 s on 16 vCPUs (AMD EPYC).", "r²SCAN+rVV10 single point of a clean slab, with the search for lower states, in the DFT code (80 atoms): 842 s on 16 vCPUs (Intel Xeon 6975P-C).", "r²SCAN+rVV10 states of a free atom in the DFT code (1 atoms): 31 s on 8 vCPUs (AMD EPYC).", "r²SCAN+rVV10 single points for the adatom's vibrations in the DFT code, 2 runs (81 atoms): 589 to 689 s each on 16 vCPUs (AMD EPYC 9755, Intel Xeon Platinum 8488C).", "PBEsol relaxation of a bulk metal in the DFT code (1 atoms): 8 s on 8 vCPUs (AMD EPYC).", "PBEsol relaxation of a clean slab, 2 runs (80 atoms): 40 to 254 s each on 16 vCPUs (AMD EPYC).", "PBEsol single point of a clean slab, with the search for lower states, in the DFT code (80 atoms): 326 s on 16 vCPUs (AMD EPYC).", "PBEsol states of a free atom in the DFT code (1 atoms): 11 s on 8 vCPUs (AMD EPYC).", "PBEsol points that settle a minimum, and its search for lower states, in the DFT code (81 atoms): 361 s on 16 vCPUs (Intel Xeon).", "PBEsol points that settle a saddle, and its search for lower states, in the DFT code (81 atoms): 454 s on 16 vCPUs (Intel Xeon).", "RPBE relaxation of a bulk metal in the DFT code (1 atoms): 7 s on 8 vCPUs (AMD EPYC).", "RPBE relaxation of a clean slab, 2 runs (80 atoms): 35 to 263 s each on 16 vCPUs (AMD EPYC).", "RPBE single point of a clean slab, with the search for lower states, in the DFT code (80 atoms): 302 s on 16 vCPUs (AMD EPYC).", "RPBE states of a free atom in the DFT code (1 atoms): 11 s on 8 vCPUs (AMD EPYC).", "RPBE points that settle a minimum, and its search for lower states, in the DFT code (81 atoms): 535 s on 16 vCPUs (Intel Xeon).", "RPBE points that settle a saddle, and its search for lower states, in the DFT code (81 atoms): 895 s on 16 vCPUs (Intel Xeon)."]}